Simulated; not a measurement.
{"material": "amorphous SiO₂/largely crystalline HfO₂ with an oxide layer of 75% Ta and 25% Mo", "family": "dipole layers between amorphous silica and largely crystalline hafnia", "design": {"dopant": "Mo", "codopant": "Ta", "share": 75}, "added_cations_1e14_per_cm2": {"Mo": 1.81, "Ta": 5.44}, "method": "Learned potentials made this structure. NEP89 quenched the two films, and PET-MAD relaxed them, and then, with every mass set to 25 u, melted the middle of the stack at 5000 K, held it at 3200 K for 4.5 ps, cooled it to 1400 K in 9 ps and then to 100 K, and relaxed it. r²SCAN at 500 eV (PAW, Γ point, dipole correction) then relaxed it for up to 12 steps, towards 0.12 eV/Å. Atoms tagged 0 stayed where the potentials put them, and those tagged 2 moved as one body. The undoped stacks' and crystalline oxides' values were calculated beforehand in the DFT code, with the same PAW files. A threshold shift is the vacuum step of a blank, which is the same stack with a layer of HfO₂, less this stack's.", "check_against_measurements": "This method missed its check: for six elements, differences between mean shifts were 0.32 V off, where 0.25 was allowed and predicting no change gives 0.44. That supports a large change's direction, and not its size. The other quantities are unchecked. No measured shift was compared for Mo.", "limits": "There is no silicon channel, gate metal or fixed charge, and the layer was put at the interface by hand. The potentials have no explicit long-range electrostatics. PET-MAD's energies favour large dipoles more than r²SCAN's do, so it probably exaggerates differences between layers. The slab's free faces can set its gap. The melt's height is fixed by an assumed volume for each oxide, which the added thickness mostly repeats.", "note": "This is one small glass. Its step scatters from glass to glass by 0.6 to 1.2 V, depending on the layer, so only the mean of many is a prediction. A state's shares are as the DFT code divides it among the atoms, and another division would give other shares.", "zero_of_the_shifts": "The blank only adds HfO₂ to HfO₂, which should shift nothing, yet its vacuum step lies 0.26 ± 0.05 V from that of the stack with no layer, for an unknown cause. So the zero of these shifts is unsure by about that much, and those from the blank were mostly more negative than the measured ones.", "threshold_shift_of_all_cells_V": {"mean": -0.332, "standard_error": 0.071, "cells": 123, "mean_from_the_stack_with_no_layer": -0.061}, "r2SCAN": {"vacuum_step_hafnia_less_silica_eV": -1.006, "slab_gap_eV": 2.888, "highest_filled_state_shares": {"Si": 0.0, "O": 0.95, "Hf": 0.05, "Ta": 0.0, "Mo": 0.0}, "lowest_empty_state_shares": {"Si": 0.0, "O": 0.38, "Hf": 0.0, "Ta": 0.11, "Mo": 0.51}, "threshold_shift_V": -0.927, "largest_force_left_eV_per_angstrom": 0.061, "dopants": {"Mo": {"effective_coordination_number": 3.87, "oxygen_bond_angstrom": 1.78, "share_of_its_oxygens_on_Si": 0.0, "share_of_its_oxygens_on_Hf": 0.22}, "Ta": {"effective_coordination_number": 4.93, "oxygen_bond_angstrom": 1.929, "share_of_its_oxygens_on_Si": 0.26, "share_of_its_oxygens_on_Hf": 0.3}}, "Si_O_Si_bridges": 45, "oxygens_on_one_Si": 6, "O_O_bonds": 0}, "structure_from_the_learned_potentials": {"cell_angstrom": [10.5, 10.5, 30.0], "elements": "Si O O O O Si Si O O O Si O Si O O Si Si O Si Si O O O O O O O Si O O Si O O O O O O O Si O Si Si O O Si O Si O O O O Si O O O O Si O O O Si O O Si O O Si O O Si Si Si O Hf Hf O O O O O O O O Hf O Hf O O O O O Hf O Hf O Hf O O O O O Hf Hf O O Hf Hf O O O O O Hf Hf O O O O Hf Hf O O O O Hf Hf O O O O Hf Hf O O Hf Hf O Hf Hf O O O Hf O Ta O Ta Ta Ta O O Mo O O O O O O O Mo O O O O Ta O O Ta O O O O O", "tags": "00000101101101110010101010110010110000110110010101101101111000011010010022122212111111222121212112212111221211122211112212211211122222211221221111111111111111111111111111111", "positions_angstrom": [[2.89, 8.423, 5.798], [7.888, 6.806, 6.146], [8.286, 2.009, 7.124], [9.665, 8.575, 5.65], [4.387, 8.602, 5.222], [8.961, 10.026, 14.819], [6.776, 9.222, 8.679], [4.121, 3.3, 9.808], [0.778, 4.671, 13.137], [8.072, 8.752, 7.815], [10.055, 8.617, 11.016], [10.291, 5.104, 10.688], [1.938, 3.24, 6.865], [7.176, 0.041, 9.514], [4.827, 4.695, 16.432], [9.257, 6.06, 9.872], [1.843, 8.073, 8.339], [3.144, 2.26, 6.385], [7.216, 7.697, 11.173], [1.388, 6.0, 6.34], [6.214, 2.148, 10.559], [4.971, 0.527, 5.632], [0.764, 8.279, 12.064], [1.742, 9.541, 5.44], [6.478, 6.621, 15.085], [8.966, 5.626, 8.334], [7.895, 6.241, 10.804], [9.229, 1.31, 12.579], [0.643, 9.047, 7.798], [0.4, 2.81, 6.561], [0.402, 1.017, 10.099], [2.182, 4.626, 6.102], [3.501, 8.543, 12.197], [9.842, 0.119, 13.571], [7.006, 9.18, 5.387], [5.868, 2.868, 6.077], [1.496, 6.551, 7.871], [10.315, 5.756, 6.042], [2.234, 7.849, 11.457], [6.442, 8.103, 9.795], [8.16, 8.385, 6.221], [6.661, 0.658, 10.924], [7.834, 0.737, 12.01], [10.125, 0.452, 6.17], [8.85, 5.644, 6.711], [1.992, 1.41, 10.042], [0.329, 9.528, 6.26], [2.268, 8.249, 9.878], [4.987, 1.571, 8.136], [10.207, 1.78, 11.373], [2.19, 6.234, 11.553], [9.874, 1.693, 7.142], [0.004, 9.998, 10.378], [5.401, 10.302, 11.469], [2.157, 7.042, 5.362], [6.11, 7.953, 12.359], [4.977, 9.16, 12.551], [1.958, 3.714, 11.1], [10.017, 7.498, 9.838], [5.635, 9.435, 7.552], [4.702, 1.822, 6.544], [6.578, 3.609, 8.438], [3.113, 8.473, 7.415], [1.151, 4.99, 11.578], [8.526, 8.614, 11.578], [1.97, 3.516, 8.45], [2.549, 2.946, 9.839], [10.328, 1.296, 8.626], [8.047, 4.34, 6.247], [5.489, 2.684, 9.229], [7.188, 3.207, 6.969], [5.518, 9.542, 5.939], [3.454, 2.092, 22.95], [10.453, 0.622, 24.343], [1.492, 2.117, 19.374], [6.949, 2.092, 22.954], [5.198, 4.579, 24.72], [5.204, 7.02, 24.771], [5.349, 8.714, 20.976], [5.205, 9.829, 24.716], [7.852, 0.734, 15.056], [6.128, 10.207, 16.593], [8.64, 8.712, 21.08], [3.419, 10.197, 20.654], [3.399, 8.839, 19.184], [10.456, 4.911, 20.638], [10.45, 4.62, 22.763], [10.448, 7.343, 22.958], [10.458, 9.871, 22.759], [10.379, 3.533, 19.156], [1.706, 9.826, 24.714], [5.002, 7.392, 19.44], [3.45, 4.62, 22.764], [3.41, 4.818, 20.61], [10.451, 2.094, 22.957], [6.933, 5.009, 20.656], [1.704, 8.714, 21.137], [3.451, 7.341, 22.96], [8.699, 4.579, 24.718], [8.702, 3.528, 21.138], [6.956, 7.339, 22.951], [1.655, 7.476, 19.486], [8.825, 7.461, 19.313], [3.675, 3.683, 18.773], [1.705, 1.768, 24.766], [3.454, 0.622, 24.341], [5.218, 2.221, 19.392], [8.697, 7.024, 24.778], [10.499, 6.271, 19.071], [6.408, 2.952, 15.049], [3.358, 9.994, 16.254], [3.457, 9.866, 22.759], [6.952, 5.873, 24.347], [8.7, 3.209, 23.245], [5.078, 3.437, 21.06], [6.876, 6.632, 19.273], [8.5, 8.488, 14.52], [10.285, 1.019, 19.087], [6.95, 0.624, 24.345], [8.701, 8.459, 23.242], [3.619, 2.093, 15.135], [1.699, 4.576, 24.719], [8.705, 9.832, 24.711], [8.726, 6.019, 20.823], [8.694, 2.378, 19.473], [1.701, 8.457, 23.242], [8.635, 0.839, 20.924], [10.487, 8.759, 19.193], [6.991, 1.061, 18.974], [5.199, 1.772, 24.773], [5.2, 3.211, 23.245], [5.204, 8.457, 23.244], [1.695, 7.018, 24.772], [6.952, 9.869, 22.762], [10.446, 5.872, 24.348], [7.03, 10.126, 20.643], [1.769, 3.436, 20.98], [1.702, 3.21, 23.243], [3.448, 5.871, 24.35], [1.873, 2.31, 17.356], [8.699, 1.772, 24.772], [6.952, 4.617, 22.763], [10.374, 10.12, 20.645], [5.299, 0.726, 20.811], [7.762, 0.118, 17.335], [10.24, 6.303, 15.241], [3.382, 3.183, 16.847], [8.295, 2.746, 15.321], [0.701, 4.74, 14.991], [8.462, 7.187, 17.21], [3.392, 1.228, 19.329], [3.366, 8.103, 16.518], [6.943, 3.6, 19.21], [4.953, 9.992, 13.983], [9.347, 9.926, 16.422], [8.37, 2.038, 17.165], [3.351, 7.399, 14.98], [1.685, 5.985, 20.956], [4.991, 4.817, 13.607], [5.88, 4.844, 15.028], [5.111, 5.958, 20.926], [7.713, 9.279, 18.741], [3.354, 6.267, 19.159], [1.885, 7.582, 17.297], [4.675, 0.608, 15.579], [10.173, 3.395, 15.659], [4.883, 1.902, 17.214], [8.368, 6.832, 15.488], [1.586, 0.697, 20.877], [7.994, 4.768, 15.295], [8.914, 2.588, 13.515], [4.876, 7.599, 17.305], [2.316, 4.582, 15.851]]}, "structure_after_r2SCAN": {"cell_angstrom": [10.5, 10.5, 30.0], "elements": "Si O O O O Si Si O O O Si O Si O O Si Si O Si Si O O O O O O O Si O O Si O O O O O O O Si O Si Si O O Si O Si O O O O Si O O O O Si O O O Si O O Si O O Si O O Si Si Si O Hf Hf O O O O O O O O Hf O Hf O O O O O Hf O Hf O Hf O O O O O Hf Hf O O Hf Hf O O O O O Hf Hf O O O O Hf Hf O O O O Hf Hf O O O O Hf Hf O O Hf Hf O Hf Hf O O O Hf O Ta O Ta Ta Ta O O Mo O O O O O O O Mo O O O O Ta O O Ta O O O O O", "tags": "00000101101101110010101010110010110000110110010101101101111000011010010022122212111111222121212112212111221211122211112212211211122222211221221111111111111111111111111111111", "positions_angstrom": [[2.89, 8.423, 5.798], [7.888, 6.806, 6.146], [8.286, 2.009, 7.124], [9.665, 8.575, 5.65], [4.387, 8.602, 5.222], [8.855, 9.924, 14.707], [6.776, 9.222, 8.679], [4.119, 3.312, 9.794], [0.69, 4.608, 13.106], [8.072, 8.752, 7.815], [10.068, 8.594, 10.993], [10.278, 5.043, 10.655], [1.938, 3.24, 6.865], [7.173, 0.051, 9.487], [4.629, 4.53, 16.169], [9.263, 6.036, 9.87], [1.843, 8.073, 8.339], [3.144, 2.26, 6.385], [7.225, 7.683, 11.145], [1.388, 6.0, 6.34], [6.194, 2.145, 10.561], [4.971, 0.527, 5.632], [0.757, 8.241, 12.056], [1.742, 9.541, 5.44], [6.242, 6.521, 14.884], [8.966, 5.626, 8.334], [7.907, 6.225, 10.805], [9.23, 1.238, 12.541], [0.643, 9.047, 7.798], [0.4, 2.81, 6.561], [0.43, 0.982, 10.078], [2.182, 4.626, 6.102], [3.506, 8.464, 12.124], [9.809, 0.021, 13.512], [7.006, 9.18, 5.387], [5.868, 2.868, 6.077], [1.496, 6.551, 7.871], [10.315, 5.756, 6.042], [2.214, 7.784, 11.441], [6.448, 8.086, 9.772], [8.16, 8.385, 6.221], [6.644, 0.648, 10.897], [7.824, 0.705, 11.966], [10.125, 0.452, 6.17], [8.85, 5.644, 6.711], [2.019, 1.378, 10.002], [0.329, 9.528, 6.26], [2.257, 8.213, 9.873], [4.987, 1.571, 8.136], [10.227, 1.718, 11.357], [2.147, 6.174, 11.536], [9.874, 1.693, 7.142], [0.054, 9.956, 10.34], [5.391, 10.263, 11.406], [2.157, 7.042, 5.362], [6.113, 7.928, 12.318], [4.957, 9.111, 12.474], [1.948, 3.655, 11.102], [10.036, 7.461, 9.832], [5.635, 9.435, 7.552], [4.702, 1.822, 6.544], [6.578, 3.609, 8.438], [3.113, 8.473, 7.415], [1.12, 4.923, 11.569], [8.53, 8.615, 11.521], [1.97, 3.516, 8.45], [2.555, 2.926, 9.828], [10.328, 1.296, 8.626], [8.047, 4.34, 6.247], [5.486, 2.687, 9.227], [7.188, 3.207, 6.969], [5.518, 9.542, 5.939], [3.144, 1.919, 22.748], [10.143, 0.448, 24.141], [1.175, 1.94, 19.156], [6.639, 1.918, 22.752], [4.888, 4.406, 24.517], [4.894, 6.847, 24.568], [5.036, 8.555, 20.767], [4.895, 9.655, 24.514], [7.766, 0.648, 14.92], [5.959, 10.138, 16.397], [8.332, 8.541, 20.883], [3.119, 10.035, 20.448], [3.107, 8.697, 18.951], [10.159, 4.743, 20.442], [10.14, 4.446, 22.56], [10.138, 7.17, 22.755], [10.149, 9.697, 22.556], [10.076, 3.356, 18.969], [1.396, 9.652, 24.511], [4.702, 7.225, 19.244], [3.141, 4.447, 22.562], [3.11, 4.662, 20.42], [10.141, 1.921, 22.754], [6.626, 4.85, 20.469], [1.416, 8.553, 20.924], [3.142, 7.167, 22.758], [8.389, 4.406, 24.516], [8.399, 3.378, 20.948], [6.646, 7.166, 22.749], [1.347, 7.309, 19.281], [8.519, 7.287, 19.134], [3.454, 3.564, 18.577], [1.396, 1.594, 24.564], [3.144, 0.448, 24.139], [4.938, 2.062, 19.214], [8.388, 6.85, 24.575], [10.194, 6.094, 18.867], [6.282, 2.843, 14.866], [3.125, 9.924, 16.12], [3.148, 9.692, 22.557], [6.642, 5.7, 24.144], [8.39, 3.036, 23.043], [4.783, 3.282, 20.872], [6.572, 6.455, 19.074], [8.305, 8.429, 14.355], [9.958, 0.829, 18.872], [6.641, 0.45, 24.143], [8.391, 8.286, 23.04], [3.421, 2.026, 14.973], [1.389, 4.402, 24.516], [8.396, 9.659, 24.508], [8.426, 5.854, 20.635], [8.393, 2.217, 19.311], [1.391, 8.283, 23.04], [8.335, 0.671, 20.752], [10.18, 8.583, 19.005], [6.72, 0.904, 18.79], [4.889, 1.599, 24.57], [4.891, 3.038, 23.042], [4.895, 8.284, 23.041], [1.385, 6.844, 24.57], [6.642, 9.696, 22.559], [10.137, 5.698, 24.146], [6.732, 9.962, 20.454], [1.472, 3.268, 20.758], [1.392, 3.036, 23.04], [3.139, 5.698, 24.147], [1.631, 2.194, 17.155], [8.39, 1.599, 24.57], [6.643, 4.444, 22.561], [10.07, 9.946, 20.45], [5.006, 0.563, 20.612], [7.58, -0.01, 17.184], [10.023, 6.297, 15.113], [3.144, 3.091, 16.674], [8.151, 2.658, 15.213], [0.495, 4.738, 14.953], [8.17, 7.071, 17.031], [3.096, 1.089, 19.148], [3.075, 8.028, 16.372], [6.652, 3.444, 19.031], [4.844, 9.933, 13.887], [9.204, 9.796, 16.308], [8.136, 1.93, 17.038], [3.038, 7.39, 14.806], [1.38, 5.825, 20.76], [4.889, 4.664, 13.342], [5.72, 4.721, 14.798], [4.802, 5.806, 20.733], [7.43, 9.124, 18.558], [3.051, 6.109, 18.962], [1.58, 7.472, 17.108], [4.454, 0.527, 15.457], [9.94, 3.427, 15.661], [4.644, 1.782, 17.068], [8.127, 6.758, 15.304], [1.272, 0.532, 20.656], [7.796, 4.7, 15.062], [8.917, 2.518, 13.467], [4.584, 7.452, 17.11], [2.079, 4.586, 15.867]]}, "run_times": ["melt and quench of 2 cells with the learned potential PET-MAD, 64 runs (173 atoms): 2,261 to 5,002 s each on 4 vCPUs (AMD EPYC, Intel Xeon).", "r²SCAN relaxation, 128 runs (173 atoms): 143 to 1,154 s each on 16 vCPUs (AMD EPYC, Intel Xeon).", "HSE06 single point, 4 runs (173 atoms): 465 to 1,065 s each on 16 vCPUs (AMD EPYC, Intel Xeon)."]}